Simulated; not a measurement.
{"reaction": "[TiO(H₂O)₅]²⁺ + C₂H₅NO₂ ⇌ [TiO(C₂H₅NO₂)(H₂O)₄]²⁺ + H₂O", "what": "Exchange of hydroxide, oxide or water for C₂H₅NO₂, to give Ti(IV) with 1 × glycinate, at a net charge of +2", "ligand": {"name": "glycinate", "as_a_neutral_molecule": "C₂H₅NO₂", "SMILES_without_its_movable_protons,_and_with_its_donors_numbered": "[NH2:1]CC([O-:2])=[O:3]"}, "about": "An equilibrium in water at 25 °C and infinite dilution, of the sort that decides what wet etches, cleans and polishes dissolve and keep in solution. A complex here has one central atom, and is given in its lowest form found, with whatever number of bound waters that has. Ions and ligands are crossed to fill series, so many of these species would really precipitate, polymerise or react further, or form too slowly to be seen, and none of that is considered.", "series": ["Exchange of hydroxide, oxide or water for C₂H₅NO₂, to give M(IV) with 1 × glycinate, at a net charge of +2", "Exchange of hydroxide, oxide or water for L, with a charge of 0, to give Ti(IV) with 1 × L, at a net charge of +2", "Exchange of hydroxide, oxide or water for C₂H₅NO₂, to give Ti(IV) with n × glycinate, at a net charge of +2", "Exchange of hydroxide, oxide or water for C₂H₅NO₂, to give Ti(IV) with 1 × glycinate, at a net charge of q"], "method": {"solvent": "There are two models of the water, both inside a continuum. The fuller one gives each solute 12 explicit outer waters, beyond any that are bound to its centre. The other has no outer waters. The continuum has no hydrogen bonds, and hydrates small or highly charged ions too weakly, so without outer waters a reaction that neutralises charge is often too favourable by many powers of ten.", "structures": "The learned potential OrbMol-v2, with a cheap continuum and corrections from DFT, searched the number of bound waters, the donors, the protons' places, the shape and the conformation. The lowest forms were then relaxed in B3LYP-D4 by PySCF, in C-PCM water with SMD's radii, with def2-SVP on H to F, def2-TZVP on heavier atoms (less the main groups' f functions), and diffuse functions on N, chalcogens and halogens. They were ranked by their free energy in ωB97M-V, the main method, less 8 kJ/mol for each bound water, which is our estimate of its gain from outer waters. The lowest was given outer waters, as were any close second and any likely form with one or two more bound waters, which may last only among outer ones. The lowest of those was then taken, by that method and the potential's vibrations, or by DFT's own where those were in doubt. It's used in every method. The model with no outer waters uses the form from which that cluster was begun, which needn't be its own lowest. Except under its clusters, a species is described below as it is with no outer waters.", "outer_waters": "The learned potential searched about 250 arrangements of the outer waters on that form, and B3LYP-D4 relaxed the whole of the likeliest cluster in which the solute keeps its protons and ligands. Its vibrations are from one-sided differences of DFT's forces, less the potential's estimate of their anharmonic error. A solute X has the chemical potential of X(H₂O)₁₂, less that of (H₂O)₁₂ at a twelfth of the liquid's concentration. One minimum so stands for the liquid's many arrangements. Bound waters may come off as it relaxes, which leaves more than 12 outer ones, and those further ones are subtracted at water's own chemical potential. The solute's conformation isn't searched again among the waters, so it may keep an inner hydrogen bond that they would really open. A free ligand, or an ion with only water's ligands, usually has the mean of two or three independent searches. Any CCSD(T) value with outer waters is ωB97M-V's, plus what CCSD(T) changes in the reaction without them, in which each proton is for this counted as H₃O⁺ less H₂O. There is none if a species has another form among the waters.", "free_energies": "All methods share the terms for nuclear motion: a rigid rotor with B3LYP-D4's unscaled harmonic vibrations, from differences of its forces, with Grimme's free-rotor entropy for modes under about 100 cm⁻¹. Small imaginary wavenumbers, which waters' nearly free turns often give, count as real. The terms include the spin's multiplicity and the symmetry number, which for a complex and its clusters is that of its donors on the nearest ideal polyhedron, halved if it's chiral and its ligand isn't. A linear complex has the whole molecule's, if that is larger. Other forms, conformers and orbital degeneracy aren't counted. Solutes are at 1 mol/L, and water is the pure liquid.", "stand_ins": "So it searched again, with a closed-shell element standing in for the centre, for the outer waters of [TiO(H₂O)₅]²⁺, and for the outer waters of [TiO(C₂H₅NO₂)(H₂O)₄]²⁺. DFT relaxed both results with the real element, and the second was taken if it was clearly lower or a new form.", "energies": "Final energies are single points by PySCF, in the def2-TZVPD basis with density fitting, in SMD's continuum of water at 25 °C, with SMD18's radii for Br and I and at least 2 Å for each metal. Elements past Kr have def2's scalar-relativistic core potentials, and there is no other relativity, no spin–orbit coupling and no counterpoise correction. The second continuum is C-PCM, with 1.2 times the van der Waals radii (1.32 Å for H, and at least 2.4 Å for metals) and no surface tensions. The values in a vacuum are on the same structures. There most ions with two or more negative charges don't bind their last electrons, which only the basis holds in. CCSD(T) is a composite estimate of its basis limit in a vacuum, with ωB97M-V's solvation energy added: Hartree–Fock in quadruple zeta, MP2's correlation extrapolated from triple and quadruple zeta (both by PySCF), and Psi4's DLPNO-CCSD(T) less its local MP2 in triple zeta, with its normal cut-offs, but for a tight one on pairs and looser ones on triples. The bases are jun-cc-pV(n+d)Z for H, B to F and Al to Cl, cc-pwCVnZ for the d block, and aug-cc-pwCVnZ less its highest diffuse shell for the heavier p block, with core potentials from Cu on. The d block's outer cores and the heavier p block's d shells are correlated, and other cores are frozen. On 14 small reactions of ours, the local approximation was 0.014 eV (0.6% of their mean size) from canonical CCSD(T) on average, and at most 0.04 eV (3%), and bound every complex a little too weakly. The local approximation can err more for a metal's oxo ions than for other species. On seven such reactions it was within 0.04 eV of canonical CCSD(T) for four, and off by 1.0, 2.2 and 2.3 powers of ten for the rest, the last being for HMnO₄'s pKa with no outer waters, which it puts at −2.0 against the canonical −4.3 (about 50% off).", "water": "With outer waters, a water molecule's chemical potential is the step from (H₂O)₁₂ to (H₂O)₁₃, by the means of about 16 searches of each. Without them, it's that of one molecule in the continuum, at 55.34 mol/L.", "properties": "Charges, spins and Wiberg's bond orders are of ωB97M-V's orbitals in SMD, in intrinsic atomic orbitals that are built on the free atoms' Hartree–Fock orbitals. The frontier levels are that calculation's too, where the lowest empty one is often a diffuse state, and the dipole is about the centre of mass.", "tests": "Of 464 species that were searched again with twice the starts, 13 came out over 14 kJ/mol lower with outer waters, which is 2.5 powers of ten in a constant, and 13 as much higher. The largest fall was 25 kJ/mol. Of 925 searches of outer waters on ions that had several, 1 ended over 25 kJ/mol above their middle one, or the lower of two. Such a stray is left out, but wouldn't be noticed in a complex with a ligand, which nearly always has only one. In 189 reactions with no outer waters, ωB97M-V/def2-QZVPPD was 2.9 kJ/mol from the main method on average (4.2% of their free energies' mean size). In 189 reactions with no outer waters, ωB97M-V by Psi4 was 0.9 kJ/mol from the main method on average (1.3% of their free energies' mean size).", "runs": "The runs below include those on rival forms, whose warnings needn't apply to the forms that are used."}, "results": [{"model": "with 12 outer waters", "equation": "[TiO(H₂O)₅]²⁺ + C₂H₅NO₂ ⇌ [TiO(C₂H₅NO₂)(H₂O)₄]²⁺ + H₂O", "known_error": "We found too few measured constants of this sort to check it. As a rough guide, this is the check of our binding constants. Against 553 binding constants that were measured, or follow from measured constants, ωB97M-V's values with 12 outer waters were 2.5 powers of ten off on average (50% of their mean size), with a mean error of +1.8.", "scatter": "Independent searches of one solute's outer waters scatter by about 6 kJ/mol, which here is a standard deviation of about 1.4 in the value.", "log₁₀ K of exchange": {"ωB97M-V": 2.5, "PBE0-D3(BJ)": 2.1, "r²SCAN-D4": 2.7, "CCSD(T)": 2.1}, "agreement": "The 4 methods agree in sign, and span 0.6, or 24% of ωB97M-V's value. They share the structures and the model of the water, whose errors aren't in that spread."}, {"model": "with no outer waters", "equation": "[TiO(H₂O)₅]²⁺ + C₂H₅NO₂ ⇌ [TiO(C₂H₅NO₂)(H₂O)₄]²⁺ + H₂O", "known_error": "We found too few measured constants of this sort to check it. As a rough guide, this is the check of our binding constants. Against 553 binding constants that were measured, or follow from measured constants, ωB97M-V's values with no outer waters were 9.3 powers of ten off on average (185% of their mean size), with a mean error of +9.3.", "log₁₀ K of exchange": {"ωB97M-V": 4.3, "PBE0-D3(BJ)": 5.0, "r²SCAN-D4": 4.9, "LC-ωPBE-D3(BJ)": 4.5, "CCSD(T)": 3.9}, "agreement": "The 5 methods agree in sign, and span 1.1, or 26% of ωB97M-V's value. They share the structures and the model of the water, whose errors aren't in that spread.", "in_another_continuum": {"ωB97M-V in C-PCM": 8.1}}], "free_energy's_parts_kJ_per_mol": {"ωB97M-V energy in a vacuum": -188.7, "ωB97M-V SMD solvation": 144.6, "B3LYP-D4 nuclear motion, with spin and symmetry": 19.8, "total with no outer waters": -24.3, "ωB97M-V change to the model with outer waters": 10.2, "total with 12 outer waters": -14.1}, "species": [{"species": "[TiO(H₂O)₅]²⁺", "spin": "singlet", "coordination_number": 6, "shape": "octahedral", "opposite_each_other": ["H₂O and H₂O", "H₂O and H₂O", "H₂O and O"], "bonds_to_the_centre": [{"donor": "O", "B3LYP-D4_lengths_Å": [1.616], "ωB97M-V_bond_orders": [2.12]}, {"donor": "H₂O", "B3LYP-D4_lengths_Å": [2.069, 2.074, 2.078, 2.078, 2.309], "ωB97M-V_bond_orders": [0.4, 0.4, 0.39, 0.39, 0.18]}], "ωB97M-V_charges_e": {"Ti": 1.46, "H₂O, on average": 0.22, "O": -0.54}, "most_positive_proton": {"on": "O", "ωB97M-V_charge_e": 0.457, "B3LYP-D4_bond_length_Å": 0.972}, "ωB97M-V_levels_eV": {"highest filled": -12.238, "lowest empty": -0.121}, "ωB97M-V_dipole_D": 10.23, "ωB97M-V_SMD_solvation_energy_kJ_per_mol": -983.9, "CCSD_T1_diagnostic": 0.0226, "B3LYP-D4_zero_point_energy_kJ_per_mol": 331.2, "symmetry_number": 4, "searched": {"relaxations by the learned potential": 264, "constitutions ranked by DFT": 16, "forms that DFT began to relax": 6}, "other_forms": [{"form": "[Ti(OH)₂(H₂O)₄]²⁺", "spin": "singlet", "shape": "octahedral", "donors": {"H₂O": 4, "OH": 2}, "free_energy_above_it_with_no_outer_waters_kJ_per_mol": {"ωB97M-V": 10.5, "PBE0-D3(BJ)": 5.5, "r²SCAN-D4": -2.2, "LC-ωPBE-D3(BJ)": 15.5}}, {"form": "[TiO(H₂O)₆]²⁺", "spin": "singlet", "shape": "pentagonal bipyramidal", "donors": {"O": 1, "H₂O": 6}, "free_energy_above_it_with_no_outer_waters_kJ_per_mol": {"ωB97M-V": 32.3, "PBE0-D3(BJ)": 35.7, "r²SCAN-D4": 27.1, "LC-ωPBE-D3(BJ)": 39.4}}], "forms_compared_with_outer_waters": {"about": "Each is from its own search, and as DFT left it. Their free energies are by ωB97M-V and the learned potential's vibrations, and are unsure by about 10 kJ/mol. ", "forms": [{"form": "[TiO(H₂O)₅]²⁺", "spin": "singlet", "shape": "octahedral", "donors": {"H₂O": 5, "O": 1}, "free_energy_kJ_per_mol": 0}, {"form": "[Ti(OH)₂(H₂O)₄]²⁺", "spin": "singlet", "shape": "octahedral", "donors": {"H₂O": 4, "OH": 2}, "free_energy_kJ_per_mol": 2}, {"form": "[TiO(H₂O)₆]²⁺", "spin": "singlet", "shape": "pentagonal bipyramidal", "donors": {"H₂O": 6, "O": 1}, "free_energy_kJ_per_mol": 41}]}, "its_clusters_with_outer_waters": [{"hydrogen_bonds_given_to_the_outer_waters": 9, "hydrogen_bonds_taken_from_them": 2, "ωB97M-V_charge_on_them_e": 0.73, "B3LYP-D4_bonds_to_the_centre_Å": {"O": [1.625], "H₂O": [2.032, 2.038, 2.077, 2.08, 2.508]}, "ωB97M-V_chemical_potential_less_that_with_no_outer_waters_kJ_per_mol": -43.9}, {"hydrogen_bonds_given_to_the_outer_waters": 10, "hydrogen_bonds_taken_from_them": 2, "ωB97M-V_charge_on_them_e": 0.79, "B3LYP-D4_bonds_to_the_centre_Å": {"O": [1.629], "H₂O": [2.034, 2.04, 2.065, 2.065, 2.54]}, "ωB97M-V_chemical_potential_less_that_with_no_outer_waters_kJ_per_mol": -38.7}]}, {"species": "C₂H₅NO₂", "spin": "singlet", "the_ligands'_movable_protons_are_on": {"amine N": 1}, "most_positive_proton": {"on": "N", "ωB97M-V_charge_e": 0.39, "B3LYP-D4_bond_length_Å": 1.029}, "ωB97M-V_most_negative_donor's_charge_e": -0.76, "ωB97M-V_levels_eV": {"highest filled": -9.966, "lowest empty": 1.012}, "ωB97M-V_dipole_D": 15.44, "ωB97M-V_SMD_solvation_energy_kJ_per_mol": -195.6, "CCSD_T1_diagnostic": 0.016, "B3LYP-D4_zero_point_energy_kJ_per_mol": 213.5, "symmetry_number": 1, "searched": {"relaxations by the learned potential": 264, "constitutions ranked by DFT": 4, "forms that DFT began to relax": 11}, "its_clusters_with_outer_waters": [{"hydrogen_bonds_given_to_the_outer_waters": 3, "hydrogen_bonds_taken_from_them": 3, "ωB97M-V_charge_on_them_e": -0.06, "ωB97M-V_chemical_potential_less_that_with_no_outer_waters_kJ_per_mol": -8.4}, {"hydrogen_bonds_given_to_the_outer_waters": 2, "hydrogen_bonds_taken_from_them": 3, "ωB97M-V_charge_on_them_e": -0.11, "ωB97M-V_chemical_potential_less_that_with_no_outer_waters_kJ_per_mol": -5.4}, {"hydrogen_bonds_given_to_the_outer_waters": 3, "hydrogen_bonds_taken_from_them": 5, "ωB97M-V_charge_on_them_e": -0.12, "ωB97M-V_chemical_potential_less_that_with_no_outer_waters_kJ_per_mol": -6.4}]}, {"species": "[TiO(C₂H₅NO₂)(H₂O)₄]²⁺", "spin": "singlet", "coordination_number": 6, "shape": "distorted octahedral", "opposite_each_other": ["H₂O and H₂O", "H₂O and O", "H₂O and carboxyl O of C₂H₅NO₂"], "bonds_to_the_centre": [{"donor": "carboxyl O of C₂H₅NO₂", "B3LYP-D4_lengths_Å": [1.93], "ωB97M-V_bond_orders": [0.62]}, {"donor": "O", "B3LYP-D4_lengths_Å": [1.621], "ωB97M-V_bond_orders": [2.08]}, {"donor": "H₂O", "B3LYP-D4_lengths_Å": [2.089, 2.128, 2.146, 2.414], "ωB97M-V_bond_orders": [0.39, 0.34, 0.33, 0.15]}], "ωB97M-V_charges_e": {"Ti": 1.42, "C₂H₅NO₂": 0.38, "O": -0.57, "H₂O, on average": 0.19}, "the_ligands'_movable_protons_are_on": {"amine N": 1}, "most_positive_proton": {"on": "O", "ωB97M-V_charge_e": 0.454, "B3LYP-D4_bond_length_Å": 0.972}, "ωB97M-V_levels_eV": {"highest filled": -10.904, "lowest empty": 0.135}, "ωB97M-V_dipole_D": 21.72, "ωB97M-V_SMD_solvation_energy_kJ_per_mol": -1004.1, "CCSD_T1_diagnostic": 0.0213, "B3LYP-D4_zero_point_energy_kJ_per_mol": 487.2, "symmetry_number": 1, "searched": {"relaxations by the learned potential": 528, "constitutions ranked by DFT": 77, "forms that DFT began to relax": 22}, "other_forms": [{"form": "[Ti(C₂H₅NO₂)(OH)₂(H₂O)₃]²⁺", "spin": "singlet", "shape": "octahedral", "donors": {"carboxyl O of C₂H₅NO₂": 1, "OH": 2, "H₂O": 3}, "the_ligands'_movable_protons_are_on": {"amine N": 1}, "free_energy_above_it_with_no_outer_waters_kJ_per_mol": {"ωB97M-V": -5.2, "PBE0-D3(BJ)": -10.9, "r²SCAN-D4": -20.1, "LC-ωPBE-D3(BJ)": -0.9}}, {"form": "[Ti(C₂H₆NO₂)(OH)₃(H₂O)₂]²⁺", "spin": "singlet", "shape": "octahedral", "donors": {"carboxyl O of C₂H₆NO₂": 1, "H₂O": 2, "OH": 3}, "the_ligands'_movable_protons_are_on": {"amine N": 1, "carboxyl O": 1}, "free_energy_above_it_with_no_outer_waters_kJ_per_mol": {"ωB97M-V": 1.0, "PBE0-D3(BJ)": -4.6, "r²SCAN-D4": -13.7, "LC-ωPBE-D3(BJ)": 5.4}}], "B3LYP-D4_harmonic_wavenumbers_cm⁻¹": "24 53 67 74 94 111 122 126 142 151 158 169 180 186 224 227 252 262 269 286 312 326 330 343 384 400 414 496 514 534 587 628 646 656 690 902 913 1006 1041 1111 1113 1327 1335 1382 1430 1506 1570 1570 1576 1588 1607 1626 1705 3103 3174 3294 3447 3493 3720 3728 3737 3764 3792 3806 3814 3841", "B3LYP-D4_atoms_Å": "Ti 0.000 0.000 0.000; N -1.588 -0.509 -3.499; C -1.864 0.944 -3.369; C -0.895 1.649 -2.429; O -0.134 0.868 -1.718; O -0.878 2.871 -2.379; H -1.547 -0.982 -2.576; H -0.689 -0.685 -3.968; H -2.880 1.066 -2.966; H -1.824 1.405 -4.364; O -1.265 0.592 0.823; O 1.904 -1.020 -1.077; O -1.022 -1.700 -0.820; O 0.652 -1.321 1.536; O 1.461 1.327 0.683; H -2.319 -0.967 -4.059; H 2.203 -1.902 -0.804; H 1.840 -1.057 -2.044; H -0.480 -2.479 -1.035; H -1.793 -2.028 -0.325; H 1.250 -2.064 1.350; H -0.006 -1.641 2.177; H 1.398 1.704 1.577; H 2.398 1.124 0.520", "forms_compared_with_outer_waters": {"about": "Each is from its own search, and as DFT left it. Their free energies are by ωB97M-V and the learned potential's vibrations, and are unsure by about 10 kJ/mol. ", "forms": [{"form": "[TiO(C₂H₅NO₂)(H₂O)₄]²⁺", "spin": "singlet", "shape": "octahedral", "donors": {"carboxyl O of C₂H₅NO₂": 1, "O": 1, "H₂O": 4}, "the_ligands'_movable_protons_are_on": {"amine N": 1}, "free_energy_kJ_per_mol": 0}, {"form": "[Ti(C₂H₅NO₂)(OH)₂(H₂O)₃]²⁺", "spin": "singlet", "shape": "octahedral", "donors": {"carboxyl O of C₂H₅NO₂": 1, "OH": 2, "H₂O": 3}, "the_ligands'_movable_protons_are_on": {"amine N": 1}, "free_energy_kJ_per_mol": 4}]}, "its_clusters_with_outer_waters": [{"hydrogen_bonds_given_to_the_outer_waters": 9, "hydrogen_bonds_taken_from_them": 3, "ωB97M-V_charge_on_them_e": 0.62, "B3LYP-D4_bonds_to_the_centre_Å": {"carboxyl O of C₂H₅NO₂": [1.969], "O": [1.637], "H₂O": [2.046, 2.061, 2.095, 2.568]}, "ωB97M-V_chemical_potential_less_that_with_no_outer_waters_kJ_per_mol": -46.8}], "the_first_cluster's_B3LYP-D4_atoms_Å": "Ti 0.000 0.000 0.000; N -1.010 -0.876 -3.542; C -1.622 0.472 -3.559; C -0.983 1.414 -2.548; O -0.095 0.883 -1.758; O -1.307 2.595 -2.533; H -1.096 -1.310 -2.601; H 0.010 -0.831 -3.771; H -2.692 0.383 -3.326; H -1.520 0.901 -4.565; O -1.304 0.645 0.750; O 1.919 -1.243 -1.169; O -0.966 -1.689 -0.777; O 0.611 -1.208 1.533; O 1.495 1.292 0.590; H -1.469 -1.491 -4.225; H 1.709 -2.196 -1.043; H 1.881 -1.097 -2.143; H -0.389 -2.516 -0.812; H -1.815 -1.956 -0.316; H 1.459 -1.733 1.499; H -0.086 -1.809 1.949; H 1.626 1.387 1.584; H 2.401 1.082 0.240; O -1.127 -2.899 2.524; H -1.868 -2.878 1.880; H -0.583 -3.684 2.295; O -3.098 -2.405 0.608; H -3.549 -1.560 0.877; H -3.780 -2.980 0.230; O 3.877 0.274 -0.136; H 3.340 -0.423 -0.592; H 4.538 0.583 -0.773; O 2.855 -2.649 1.695; H 3.266 -2.822 0.833; H 3.416 -1.949 2.110; O 0.428 -5.527 -2.860; H 1.001 -5.335 -3.620; H -0.468 -5.556 -3.234; O 2.378 1.876 -2.821; H 3.156 1.802 -2.246; H 1.621 1.703 -2.230; O 2.104 1.400 3.150; H 2.848 0.755 3.080; H 1.445 0.968 3.716; O 1.780 -0.599 -3.854; H 2.101 0.317 -3.671; H 2.369 -0.972 -4.527; O 0.710 -3.697 -0.840; H 0.758 -4.177 0.018; H 0.605 -4.369 -1.555; O -3.899 0.053 1.378; H -2.998 0.395 1.163; H -4.498 0.519 0.775; O 0.898 -4.650 1.749; H 1.142 -5.549 2.015; H 1.672 -4.085 1.957; O 4.129 -0.373 2.507; H 4.216 -0.092 1.564; H 5.018 -0.323 2.889"}], "run_times": ["a search by a learned potential (OrbMol-v2, with a cheap continuum), with single points by B3LYP-D4 in C-PCM water in PySCF, 6 runs (3 to 27 atoms): 18 to 687 s each on 8 vCPUs (AMD EPYC, Intel Xeon).", "relaxation of the likeliest forms by B3LYP-D4 in C-PCM water, in PySCF, 5 runs (17 to 27 atoms): 244 to 857 s each on 8 vCPUs (AMD EPYC).", "a search by a learned potential (OrbMol-v2, with a cheap continuum), with single points and forces by B3LYP-D4 in C-PCM water in PySCF, 2 runs (20 to 27 atoms): 174 to 845 s each on 8 vCPUs (AMD EPYC, Intel Xeon).", "relaxation of the likeliest forms by B3LYP-D4 in C-PCM water, in PySCF, 3 runs (3 to 10 atoms): 17 to 198 s each on 4 vCPUs (AMD EPYC).", "vibrations by B3LYP-D4 in C-PCM water, in PySCF, 2 runs (3 to 10 atoms): 5 to 87 s each on 4 vCPUs (AMD EPYC).", "def2-TZVPD single points in PySCF, in four functionals in SMD water, and in ωB97M-V also in C-PCM and a vacuum, 16 runs (3 to 27 atoms): 11 to 2,260 s each on 4 vCPUs (AMD EPYC, Intel Xeon).", "vibrations by B3LYP-D4 in C-PCM water, in PySCF, 7 runs (17 to 24 atoms): 204 to 1,027 s each on 16 vCPUs (AMD EPYC, Intel Xeon).", "a search for forms with more bound waters by a learned potential (OrbMol-v2, with a cheap continuum), with single points by B3LYP-D4 in C-PCM water in PySCF, 2 runs (20 to 27 atoms): 55 to 92 s each on 8 vCPUs (AMD EPYC).", "a search of outer waters by a learned potential (OrbMol-v2, with a cheap continuum), 11 runs (46 to 60 atoms): 679 to 1,646 s each on 32 vCPUs (AMD EPYC, Intel Xeon).", "relaxation with outer waters by B3LYP-D4 in C-PCM water, in PySCF, 19 runs (46 to 60 atoms): 357 to 1,761 s each on 16 vCPUs (AMD EPYC, Intel Xeon).", "a search of outer waters by a learned potential (OrbMol-v2, with a cheap continuum), with a closed-shell stand-in for the centre, 8 runs (53 to 60 atoms): 1,383 to 2,131 s each on 32 vCPUs (AMD EPYC).", "def2-TZVPD single points in PySCF, in three functionals in SMD water, 9 runs (46 to 56 atoms): 569 to 1,744 s each on 16 vCPUs (AMD EPYC, Intel Xeon).", "vibrations with outer waters by B3LYP-D4 in C-PCM water, in PySCF, 10 runs (46 to 60 atoms): 1,447 to 2,463 s each on 32 vCPUs (AMD EPYC, Intel Xeon).", "def2-TZVPD single points in PySCF, in three functionals in SMD water, 2 runs (60 atoms): 961 to 973 s each on 32 vCPUs (AMD EPYC)."]}